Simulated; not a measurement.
{"formula": "BaZr(BO3)2", "space_group": "R-3c", "property": "phonon spectrum", "method": {"name": "harmonic phonons by finite displacements in r²SCAN", "program": "The DFT code for the forces and phonopy 4.13 for the interpolation, with our own scripts for the force constants and sums", "known_error": "In our tests of r²SCAN on insulators without moments, the highest optical frequency at Γ, without any longitudinal shift, was typically 1.3% from the measured one (91 crystals) and the entropy at 298 K 1.2% (62), with nine in ten within about 6 and 4%, but one soft polar mode was 30% too low."}, "notes": ["The force constants are from frozen waves at 8 distinct wavevectors, on a superlattice that is at least 20 Å across.", "The LO–TO splitting is from Born charges and ε∞ found by perturbation theory with r²SCAN.", "The optical frequencies at Γ are without the shift of the longitudinal modes.", "The sums over the modes are given whether or not the crystal survives to each temperature, and leave out anharmonicity and thermal expansion.", "An instability between the calculated wavevectors could be missed, as could a weak one to a uniform strain.", "The Debye temperature is that of a Debye spectrum with the same mean frequency, and can lie far from the usual one, which rests on the sound waves.", "The dispersion's lines are in the reciprocal axes of the conventional cell, and run from Γ up to the wave that doubles the primitive cell. A point with * is interpolated, which is least sure for the lowest branches, and can make a real mode imaginary. At ζ = 0 the longitudinal modes have their shift for that direction.", "Wavevectors q are in the reciprocal axes of the conventional cell.", "The remaining notes are on the crystal's structure and ground state.", "The gap in r²SCAN is typically 20 to 30% too narrow, by our tests."], "structure": {"cell": {"a": 5.173, "c": 34.048}, "sites": [["Ba", "6a", 0, 0, 0.25], ["Zr", "6b", 0, 0, 0], ["B", "12c", 0, 0, 0.1309], ["O", "36f", 0.0347, 0.459, 0.2968]], "relaxed_in": "r²SCAN", "starting_structure": "a measured one from the Crystallography Open Database"}, "values": {"has_imaginary_modes": false, "highest_frequency_cm-1": 1400, "optical_frequencies_at_gamma_cm-1": [57, 57, 61, 61, 79, 94, 104, 104, 110, 114, 114, 140, 140, 151, 154, 195, 197, 210, 210, 234, 234, 309, 309, 329, 329, 335, 348, 348, 368, 368, 379, 381, 425, 608, 608, 612, 612, 621, 621, 624, 624, 719, 741, 747, 753, 991, 1001, 1020, 1022, 1232, 1232, 1241, 1241, 1245, 1245, 1253, 1253], "highest_longitudinal_frequency_at_gamma_cm-1": 1400, "frequencies_at_zone_boundary_cm-1": {"q = (0, 0, 3/2)": [30, 30, 30, 30, 63, 63, 90, 90, 90, 90, 112, 112, 125, 125, 125, 125, 155, 155, 200, 200, 224, 224, 224, 224, 316, 316, 316, 316, 360, 360, 360, 360, 380, 380, 427, 427, 609, 609, 609, 609, 623, 623, 623, 623, 744, 744, 756, 756, 1002, 1002, 1021, 1021, 1235, 1235, 1235, 1235, 1250, 1250, 1250, 1250], "q = (0, 1/2, 1)": [40, 51, 57, 73, 79, 79, 86, 92, 116, 120, 130, 131, 156, 169, 181, 195, 201, 213, 214, 223, 232, 237, 250, 266, 298, 303, 306, 322, 331, 332, 337, 345, 361, 365, 412, 416, 603, 609, 609, 613, 618, 633, 645, 654, 729, 729, 729, 731, 991, 992, 997, 997, 1237, 1240, 1246, 1251, 1255, 1268, 1388, 1389], "q = (1/2, 0, 1/2)": [53, 53, 70, 70, 78, 78, 81, 81, 118, 118, 130, 130, 162, 162, 191, 191, 206, 206, 216, 216, 234, 234, 261, 261, 300, 300, 312, 312, 333, 333, 346, 346, 359, 359, 414, 414, 606, 606, 612, 612, 623, 623, 651, 651, 728, 728, 731, 731, 991, 991, 997, 997, 1238, 1238, 1249, 1249, 1261, 1261, 1389, 1389]}, "dispersion_cm-1": {"(ζ, 0, 0)": {"ζ = 0": [0, 0, 0, 57, 57, 61, 61, 79, 94, 104, 110, 114, 114, 114, 140, 140, 151, 154, 195, 197, 210, 214, 234, 235, 309, 329, 329, 335, 348, 348, 368, 368, 379, 381, 425, 443, 608, 608, 612, 620, 621, 621, 624, 624, 719, 741, 747, 753, 991, 1001, 1020, 1022, 1232, 1241, 1241, 1245, 1245, 1253, 1253, 1400], "ζ = 3/4": [49, 55, 56, 64, 74, 75, 83, 85, 110, 111, 122, 130, 135, 145, 156, 160, 166, 168, 214, 218, 223, 229, 242, 242, 305, 306, 325, 327, 340, 343, 352, 361, 370, 382, 414, 427, 608, 609, 616, 618, 620, 624, 635, 637, 727, 734, 737, 739, 994, 994, 1004, 1007, 1234, 1241, 1245, 1252, 1255, 1259, 1338, 1379], "ζ = 3/2": [40, 51, 57, 73, 79, 79, 86, 92, 116, 120, 130, 131, 156, 169, 181, 195, 201, 213, 214, 223, 232, 237, 250, 266, 298, 303, 306, 322, 331, 332, 337, 345, 361, 365, 412, 416, 603, 609, 609, 613, 618, 633, 645, 654, 729, 729, 729, 731, 991, 992, 997, 997, 1237, 1240, 1246, 1251, 1255, 1268, 1388, 1389]}, "(ζ, ζ, 0)": {"ζ = 0": [0, 0, 0, 57, 57, 61, 61, 79, 94, 104, 110, 114, 114, 114, 140, 140, 151, 154, 195, 197, 210, 214, 234, 235, 309, 329, 329, 335, 348, 348, 368, 368, 379, 381, 425, 443, 608, 608, 612, 620, 621, 621, 624, 624, 719, 741, 747, 753, 991, 1001, 1020, 1022, 1232, 1241, 1241, 1245, 1245, 1253, 1253, 1400], "ζ = 1/3*": [69, 73, 74, 79, 81, 83, 99, 100, 136, 138, 145, 146, 185, 186, 195, 195, 200, 201, 216, 216, 232, 234, 237, 238, 305, 307, 313, 317, 322, 326, 338, 340, 357, 358, 409, 409, 608, 608, 615, 615, 626, 626, 650, 650, 729, 729, 729, 729, 991, 991, 992, 992, 1237, 1237, 1255, 1256, 1257, 1258, 1393, 1393], "ζ = 1/2": [40, 51, 57, 73, 79, 79, 86, 92, 116, 120, 130, 131, 156, 169, 181, 195, 201, 213, 214, 223, 232, 237, 250, 266, 298, 303, 306, 322, 331, 332, 337, 345, 361, 365, 412, 416, 603, 609, 609, 613, 618, 633, 645, 654, 729, 729, 729, 731, 991, 992, 997, 997, 1237, 1240, 1246, 1251, 1255, 1268, 1388, 1389]}, "(0, 0, ζ)": {"ζ = 0": [0, 0, 0, 57, 57, 61, 61, 94, 104, 104, 110, 114, 114, 118, 140, 140, 151, 154, 195, 205, 210, 210, 234, 234, 309, 309, 329, 329, 348, 348, 368, 368, 379, 381, 425, 429, 608, 608, 612, 612, 621, 621, 624, 624, 741, 747, 753, 758, 1001, 1004, 1020, 1022, 1232, 1232, 1241, 1241, 1245, 1245, 1253, 1253], "ζ = 3/4*": [15, 15, 33, 45, 45, 75, 75, 86, 100, 100, 109, 116, 117, 117, 135, 135, 153, 155, 197, 204, 215, 215, 232, 232, 311, 311, 324, 324, 353, 353, 366, 366, 380, 381, 426, 428, 608, 608, 611, 611, 621, 621, 624, 624, 742, 746, 754, 758, 1002, 1003, 1021, 1022, 1232, 1232, 1238, 1238, 1247, 1247, 1252, 1252], "ζ = 3/2": [30, 30, 30, 30, 63, 63, 90, 90, 90, 90, 112, 112, 125, 125, 125, 125, 155, 155, 200, 200, 224, 224, 224, 224, 316, 316, 316, 316, 360, 360, 360, 360, 380, 380, 427, 427, 609, 609, 609, 609, 623, 623, 623, 623, 744, 744, 756, 756, 1002, 1002, 1021, 1021, 1235, 1235, 1235, 1235, 1250, 1250, 1250, 1250]}}, "density_of_states": {"bin_width_cm-1": 100, "percent_of_modes": [13, 16, 11, 16, 3, 0, 13, 7, 0, 5, 1, 0, 10, 3]}, "mean_frequency_cm-1": 496, "mean_frequency_by_element_cm-1": {"Ba": 87, "Zr": 228, "B": 901, "O": 475}, "debye_temperature_of_the_mean_frequency_K": 952, "widest_gap_cm-1": 232, "branch_groups": [{"branches": 24, "range_cm-1": [0, 266], "kinetic_energy_percent": {"O": 54, "Ba": 25, "Zr": 16}}, {"branches": 12, "range_cm-1": [296, 443], "kinetic_energy_percent": {"O": 77, "Zr": 15}}, {"branches": 8, "range_cm-1": [603, 654], "kinetic_energy_percent": {"O": 86, "B": 12}}, {"branches": 4, "range_cm-1": [719, 758], "kinetic_energy_percent": {"B": 76, "O": 24}}, {"branches": 4, "range_cm-1": [990, 1022], "kinetic_energy_percent": {"O": 99}}, {"branches": 8, "range_cm-1": [1232, 1400], "kinetic_energy_percent": {"B": 73, "O": 27}}], "zero_point_energy_meV_per_atom": 92.3, "vibrational_free_energy_meV_per_atom": {"50 K": 92, "100 K": 90, "200 K": 80, "298 K": 64, "600 K": -18, "1000 K": -177}, "vibrational_entropy_J_per_K_mol_atoms": {"50 K": 1.9, "100 K": 5.8, "200 K": 13.1, "298 K": 19.0, "600 K": 32.2, "1000 K": 43.7}, "isochoric_heat_capacity_J_per_K_mol_atoms": {"50 K": 3.6, "100 K": 7.9, "200 K": 13.1, "298 K": 16.3, "600 K": 21.3, "1000 K": 23.4}, "isochoric_specific_heat_at_298_K_J_per_g_K": 0.472, "mean_on_site_force_constant_N_per_m": {"Ba": 79, "Zr": 386, "B": 621, "O": 320}, "rms_displacement_along_one_axis_at_298_K_Å": {"Ba": 0.101, "Zr": 0.076, "B": 0.086, "O": 0.113}, "rms_displacement_along_one_axis_at_0_K_Å": {"Ba": 0.04, "Zr": 0.035, "B": 0.054, "O": 0.063}, "rms_displacement_by_axis_at_298_K_Å": {"Ba": {"c": 0.106, "perpendicular to c": 0.099}, "Zr": {"c": 0.089, "perpendicular to c": 0.069}, "B": {"c": 0.094, "perpendicular to c": 0.081}, "O": {"c": 0.127, "perpendicular to c": 0.105}}}, "ground_state": {"method": "r²SCAN", "program": "dft", "energy_above_hull_meV_per_atom": 0, "magnetic_order": "none"}, "notes_on_the_results": {"notes": ["The zone's boundary is listed only where a wave doubles the cell. The softest mode there has 36% of its kinetic energy on Ba, 31% on O and 26% on Zr, and moves the atoms mostly perpendicular to c."]}, "run_times": {"this_property": ["r²SCAN single point (20 atoms, 128 k-points): 16 s on 4 vCPUs (AMD EPYC).", "r²SCAN single point, 17 runs: from 15 s (20 atoms, 128 k-points) to 52 s (40 atoms, 64 k-points) on 16 vCPUs (AMD EPYC), summing to 6.3 min.", "r²SCAN single point, 93 runs: from 23 s (40 atoms, 64 k-points) to 68 s (80 atoms, 32 k-points) on 16 vCPUs (AMD EPYC), summing to 68 min.", "r²SCAN DFPT permittivity and Born charges with their ground state (20 atoms, 49 k-points, further k-points of its own for the field's response): 13 s on 16 vCPUs (AMD EPYC).", "phonopy, phonon spectrum and thermal properties from given force constants (20 atoms): 6 s on 4 vCPUs (AMD EPYC).", "phonopy, phonon density of states from given force constants (20 atoms): 4 s on 4 vCPUs (AMD EPYC).", "phonopy, phonon dispersion from given force constants (20 atoms): 2 s on 4 vCPUs (AMD EPYC).", "Together these used 20 vCPU-hours."]}}